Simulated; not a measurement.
{"formula": "SrRh4Bi12", "space_group": "Im-3", "property": "orbital make-up of the electronic states", "method": {"name": "r²SCAN+rVV10, with Löwdin's projections of the states", "program": "our DFT code", "known_error": "In our tests on 61 crystals, our DFT code and VASP agreed within 0.05 eV on a centre and 1 point on a share nine times in ten, but another choice of orbitals often changes a share by 10 to 60% of itself, and typically moves a centre by 0.1 eV, or by 0.3 for an early metal's d and 0.7 for a metal's p."}, "notes": ["Our DFT code projects the states on free atoms' orbitals, made orthogonal by Löwdin's method, and our own script averages over energy, so counts and shares are approximate.", "A shell's centre is the mean energy of the middle 80% of its filled states, over all its element's atoms, and its marks are the means around their 10% and 90% points. Its count includes its share of the bonds, so a formally empty shell has one too.", "Energies are from the Fermi level, and states are counted down to −12 eV, or −17 for Bi 6s and Bi 6p. A shell may have gaps between its marks, so its centre is a mean and needn't be a level. Weight in a distant band can pull a mark far out, and the centre too.", "Densities of states are of both spins, and are converged to about 5%, except beside narrow peaks and in dips. Those at the Fermi level are averaged over about 0.1 eV, so beside a steep edge they take in its tail.", "The rest of the states lies in shells that aren't named, such as most elements' outer s, or in no orbital, as between the atoms. Most metals' empty p shells aren't projected on, so their neighbours' counts and shares take in part of that weight.", "The empty d shell of Sr is projected on for the shares, and not for the counts.", "The d shell of Sr is wide enough to take in part of the neighbours' states, so its weight at the Fermi level can be too high.", "These states are calculated without spin–orbit coupling, which would split Bi 6p."], "structure": {"cell": {"a": 9.738}, "sites": [["Sr", "2a", 0, 0, 0], ["Rh", "8c", 0.25, 0.25, 0.25], ["Bi", "24g", 0, 0.1593, 0.3366]], "relaxed_in": "r²SCAN+rVV10", "starting_structure": "a calculated one from the Alexandria database"}, "values": {"filled_shells": {"Rh 4d": {"electrons_per_atom": 8.4, "centre_eV": -2.79, "lower_mark_eV": -4.4, "upper_mark_eV": -1.5}, "Bi 6s": {"electrons_per_atom": 1.8, "centre_eV": -11.2, "lower_mark_eV": -12.7, "upper_mark_eV": -7.3}, "Bi 6p": {"electrons_per_atom": 3.2, "centre_eV": -3.08, "lower_mark_eV": -6.2, "upper_mark_eV": -1.0}}, "states_at_the_fermi_level_per_eV_per_atom": 0.45, "mean_states_per_eV_per_atom_in_ranges_from_the_fermi_level": {"−1.5 to 0 eV": 0.46, "−0.3 to 0 eV": 0.38, "0 to 0.3 eV": 0.47, "0 to 1.5 eV": 0.47}, "shares_at_the_fermi_level_percent": {"Bi 6p": 46, "Rh 4d": 34, "Bi 6s": 12, "Sr 4d": 2, "the rest": 6}, "states_at_the_fermi_level_per_eV_per_atom_of_its_element": {"Sr 4d": 0.18, "Rh 4d": 0.65, "Bi 6s": 0.076, "Bi 6p": 0.29}}, "ground_state": {"method": "r²SCAN+rVV10", "program": "our DFT code", "energy_above_hull_meV_per_atom": 0, "magnetic_order": "none"}, "notes_on_the_results": {"notes": ["Within 1.5 eV of the Fermi level the density of states, per eV and atom and averaged over about 0.1 eV, is highest (0.88) at the lower end of that range. Within 1.5 eV of the Fermi level it is lowest (0.026) at −0.45 eV."]}, "run_times": {"this_property": ["Our DFT code, r²SCAN+rVV10 single point with density of states, 2 runs (17 atoms, 5×5×5 k-mesh, 10×10×10 k-mesh for the density of states): 21 to 25 s each on 16 vCPUs (AMD EPYC).", "Of these, the runs added for the analysis of the shells (methods run: r²SCAN+rVV10) used 5.6 vCPU-minutes.", "Of these, the runs added for the analysis of the Fermi level (methods run: r²SCAN+rVV10) used 6.7 vCPU-minutes.", "A calculation may also rest on runs that weren't added for it."]}}